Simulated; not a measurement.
{"formula": "BaYF5", "space_group": "C2/c", "property": "spin–orbit splittings at the band edges", "method": {"name": "r²SCAN with spin–orbit coupling", "program": "dft", "known_error": "In our tests on 11 semiconductors with no atom heavier than tellurium, r²SCAN's split-off energies were typically 5% under the measured ones (in Carrier and Wei, arXiv:cond-mat/0403409), while its gaps are usually too narrow, and its spin splittings have had only one test against measurement (Sakano et al., arXiv:1205.3005)."}, "notes": ["The bands, and so the gap, were made self-consistent with spin–orbit coupling, with no atom moved.", "The crystal has an inversion, which with time reversal keeps every level twofold, so no band's spins are split.", "The remaining notes are on the crystal's structure and ground state.", "The gap of a halide in r²SCAN is typically 25 to 35% too narrow, by our tests."], "caution": "The crystal's structure or ground state is in some doubt; see the notes after the results.", "structure": {"cell": {"a": 4.424, "b": 16.165, "c": 5.865, "beta": 92.67}, "sites": [["Ba", "4e", 0, 0.1726, 0.25], ["Y", "4e", 0, 0.4262, 0.25], ["F", "4e", 0, 0.882, 0.25], ["F", "8f", 0.0112, 0.3162, 0.011], ["F", "8f", 0.227, 0.4655, 0.5934]], "relaxed_in": "r²SCAN", "starting_structure": "a calculated one from the Materials Project"}, "values": {"r²SCAN_gap_without_the_coupling_eV": 8.16, "r²SCAN_gap_with_the_coupling_eV": 8.15, "valence_top_at": "Γ", "conduction_bottom_at": "Γ", "valence_spin_splitting_meV": 0, "valence_spin_splitting_coefficient_α_eV_Å": 0, "conduction_spin_splitting_meV": 0, "conduction_spin_splitting_coefficient_α_eV_Å": 0}, "ground_state": {"method": "r²SCAN", "program": "dft", "energy_above_hull_meV_per_atom": 8, "magnetic_order": "none"}, "notes_on_the_results": {"notes": ["Without the coupling, neither edge is a threefold level that lies clear of the other bands, so no split-off energy is given.", "The remaining notes are on the crystal's structure and ground state.", "Learned potentials relaxed some other structures of this formula and put them higher, and DFT didn't calculate them, so one may still be lower."]}, "run_times": {"this_property": ["r²SCAN+SOC single point with band energies (14 atoms, 40 k-points, with a search for the band edges over many further k-points): 16 s on 16 vCPUs (AMD EPYC)."]}}